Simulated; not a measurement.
{"formula": "TaRh3", "space_group": "Pm-3m", "property": "relaxed structure and ground state", "method": {"name": "B3LYP", "program": "dft", "in_general": "The crystal is relaxed with density functional theory in a plane-wave PAW code, using B3LYP, a hybrid functional that was fitted to molecules, with a fifth of exact exchange, with spin. DFT starts from a learned potential's guess (PET-MAD or PET-OMat) where that lies near the starting structure, and from the starting structure too where the guess goes far. A few collinear magnetic orders are tried wherever a moment survives, and the relaxation keeps the starting symmetry unless such an order lowers it. All this is at 0 K, for perfectly ordered crystals, without zero-point energy, spin–orbit coupling, a Hubbard U or long-range dispersion forces. Here r²SCAN relaxes each crystal first and searches its magnetic orders. B3LYP then relaxes it again on a coarser k-mesh, and its energy is corrected to the usual mesh by the change that r²SCAN shows between the two. In HSE06, where we tested it, that leaves an error of about 2 meV per atom in an insulator, and up to 20 in a metal. Where both functionals give a crystal no moments and a gap of over 0.15 eV, and r²SCAN shows that the coarser mesh displaces its structure, that is corrected in the same way."}, "notes": ["B3LYP began from r²SCAN's result, and ran on a coarser k-mesh. Its energy is corrected to the usual mesh by the change that r²SCAN shows between the two, which in a metal leaves it uncertain by 5 to 20 meV per atom."], "structure": {"cell": {"a": 3.903}, "sites": [["Ta", "1a", 0, 0, 0], ["Rh", "3c", 0, 0.5, 0.5]], "relaxed_in": "B3LYP", "starting_structure": "a measured one from the Crystallography Open Database", "before_relaxation": {"space_group": "Pm-3m", "cell": {"a": 3.86}, "sites": [["Ta", "1a", 0, 0, 0], ["Rh", "3c", 0, 0.5, 0.5]]}}, "values": {"volume_Å3_per_atom": 14.86, "density_g_per_cm3": 13.68, "formation_energy_eV_per_atom": -0.78, "band_gap_eV": 0.0, "magnetic_order": "none"}, "measured": ["Measured at an unlisted temperature: a = 3.860 Å (Transactions of the American Institute of Mining, Metallurgical and Petroleum Engineers 215, 976, 1959; COD 1537859). The relaxed volume is 3.4% larger."], "notes_on_the_results": {"notes": ["Relaxed TaRh₃: space group Pm-3m, 4 atoms in the primitive cell, 14.86 Å³ per atom, 13.68 g/cm³", "Neighbours: Ta has 12 Rh at 2.76 Å [cuboctahedron]. Rh has 4 Ta at 2.76 Å and 8 Rh at 2.76 Å [cuboctahedron]. The shortest Ta–Ta distance is 3.90 Å.", "Formation energy: −0.780 eV per atom, from bcc Ta (space group Im-3m) and fcc Rh (space group Fm-3m).", "Magnetism: no moments. No lower state with moments came from a search in r²SCAN, or from a start with high spins in B3LYP.", "r²SCAN had relaxed the crystal to 14.42 Å³ per atom.", "Band gap (B3LYP): none, so it is a metal."]}, "run_times": {"this_calculation": ["r²SCAN single point, 6 runs (4 atoms): from 4 s (9×9×9 k-mesh, light settings) to 7 s (3,456 k-points) on 4 vCPUs, summing to 32 s.", "r²SCAN relaxation, 2 runs (4 atoms): 5 s (686 k-points, 5 steps) and 12 s (3,456 k-points, 4 steps) on 4 vCPUs.", "B3LYP single point, 3 runs (4 atoms, 500 k-points): from 56 s to 78 s (spin-polarised) on 16 vCPUs (Intel Xeon), summing to 3.4 min.", "B3LYP relaxation (4 atoms, 500 k-points, 5 steps): 2.5 min on 16 vCPUs (Intel Xeon).", "Together these used 97 vCPU-minutes."]}}